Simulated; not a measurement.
{"formula": "MgRuSi", "space_group": "Fmmm", "property": "band gap", "method": {"name": "HSE06, without phonons or spin–orbit coupling", "program": "dft", "known_error": "In our tests HSE06 closed several narrow gaps, of up to 0.3 eV, and an optical one of 0.75 eV. A zero can also be false where the real crystal has a lower symmetry."}, "caution": "The crystal's structure or ground state is in some doubt; see the notes after the results.", "structure": {"cell": {"a": 5.926, "b": 7.312, "c": 9.264}, "sites": [["Mg", "8f", 0.25, 0.25, 0.25], ["Ru", "8h", 0, 0.2121, 0], ["Si", "8g", 0.3018, 0, 0]], "relaxed_in": "r²SCAN", "starting_structure": "a calculated one from the Alexandria database"}, "values": {"band_gap_eV": 0.0}, "ground_state": {"method": "r²SCAN", "program": "dft", "energy_above_hull_meV_per_atom": 51, "band_gap_eV": 0.0, "magnetic_order": "none"}, "notes_on_the_results": {"notes": ["The valence and conduction bands overlap, by at least 0.22 eV.", "The remaining notes are on the crystal's structure and ground state.", "The crystal lies 51 meV per atom above another structure of this formula, one from OQMD in space group Pnma."]}, "run_times": {"this_property": ["HSE06 single point with band energies (6 atoms, 189 k-points, bands at 9 k-points): 19 s on 16 vCPUs (Intel Xeon)."]}}